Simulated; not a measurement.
{"formula": "Mg2HgZnS4", "space_group": "I-42m", "property": "point defect", "of": {"defect": "S vacancy"}, "method": {"name": "HSE06 supercell at one k-point, with the atoms held where r²SCAN left them after a search in PBEsol, and corrected for its size", "program": "VASP 6.6.1, with our DFT code for the band gap and the permittivities, and pydefect 0.10.1 for the correction", "known_error": "Seven anion vacancies' levels were 0.5 eV from measured ones on average."}, "notes": ["Charges from +2 to 0 were calculated, in a supercell of 48 atoms whose images lie 10.6 Å apart. There, at one mean-value k-point, away from Γ, VASP relaxed eight defect structures with PBEsol, and then, with r²SCAN, the best at each charge that the defect held. A relaxation stops, often at its first step in the second functional, once it is predicted to gain under 4 meV more in the first or 8 meV in the second, and that gain is counted. One that runs out of steps may have up to 50 meV left. The size correction (after Kumagai and Oba) uses a static permittivity of 9.2 to 9.3 by axis.", "VASP then ran HSE06 on three of the defect's structures and on the perfect cell, with the atoms held. Those are the states that were stable in r²SCAN or might become so, and the hybrid hasn't tested any other charge. The valence-band top is the perfect cell's highest level, moved by r²SCAN's step from its k-point to the true top, and the gap of 2.8 eV is HSE06's by our DFT code. These values leave out spin–orbit coupling, which hardly changes the ground state's gap.", "Only the nearest neighbours are listed, so longer bonds may be left out.", "The remaining notes are on the crystal's structure and ground state.", "The gap in r²SCAN is typically 20 to 30% too narrow, by our tests."], "caution": "Some of these results are doubtful; see the notes after them.", "values": {"host_band_gap_eV": 2.79, "stable_charges": [2, 0], "further_charges_may_be_stable": true, "transition_levels": [{"charges": "+2/0", "above_valence_band_eV": 1.43, "below_conduction_band_eV": 1.36}]}, "structure": {"cell": {"a": 5.691, "c": 11.155}, "sites": [["Mg", "4d", 0, 0.5, 0.25], ["Hg", "2a", 0, 0, 0], ["Zn", "2b", 0, 0, 0.5], ["S", "8i", 0.2326, 0.2326, 0.374]], "relaxed_in": "r²SCAN", "starting_structure": "a calculated one from the Alexandria database"}, "ground_state": {"method": "r²SCAN", "program": "our DFT code", "energy_above_hull_meV_per_atom": 29, "magnetic_order": "none"}, "notes_on_the_results": {"notes": ["As the Fermi level rises through the gap, the defect's charge goes from +2 to 0. (+2/0) lies 1.43 eV above the valence-band top and 1.36 eV below the conduction-band bottom. It takes more than one electron at once (negative U), and there the charge +1 lies 0.52 eV higher. No negative state was found to be stable in the gap.", "Counting from the valence-band top, the study from r²SCAN's energies, in the same gap, has (+2/0) at 1.28 eV.", "At a charge of +2, its nearest Zn (at first 2.34 Å away) moves about 0.6 Å outwards, its 2 nearest Mg (at first 2.45 Å away) move about 0.6 Å outwards, and its nearest Hg (at first 2.57 Å away) moves about 0.6 Å outwards. At a charge of 0, one Hg atom nearby moves 1.2 Å towards the site, and then has 2 Mg at 2.98 Å and 3 S at 3.00 to 3.03 Å.", "No run was made at a negative charge, since the search stops where PBEsol shows no level of the defect's own for more electrons, so such a state isn't ruled out.", "HSE06 often makes so wide a gap too narrow, by a few tenths of an eV or, in the widest, by over 2 eV, so levels may lie further from one edge or both than is given, and one just inside the true gap may be missed."]}, "run_times": {"this_property": ["Our DFT code, r²SCAN single point (8 atoms, 75 k-points): 4 s on 4 vCPUs (AMD EPYC).", "Our DFT code, HSE06 single point (8 atoms, 75 k-points): 25 s on 16 vCPUs (AMD EPYC).", "Our DFT code, r²SCAN single point with band energies (8 atoms, 5×5×5 k-mesh, bands at 4 k-points): 6 s on 4 vCPUs (AMD EPYC).", "Our DFT code, r²SCAN DFPT Γ-point phonons, permittivity and Born charges with their ground state (8 atoms, 75 k-points, further k-points of its own for the field's response): 23 s on 16 vCPUs (AMD EPYC).", "pydefect, finite-size charge corrections, 9 runs: 2 to 3 s each on 4 vCPUs, summing to 22 s.", "Its runs, timed or not, include those on the perfect crystal, and the semilocal search for the defect's structures."]}}